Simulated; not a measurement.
{"formula": "KGe3TaO9", "space_group": "P-6c2", "property": "dielectric response", "method": {"name": "r²SCAN perturbation theory, at 0 K", "program": "dft", "known_error": "In our tests against measurements, in r²SCAN, electronic permittivities under 5, in transition metals' compounds, were typically 10% off (4 crystals), and static ones under 20 were 4% off (85, mostly measured at room temperature)."}, "notes": ["The indices and the reflectance, at normal incidence, hold well below the gap and above the vibrations, and the polarisability is by Clausius and Mossotti's relation. A single permittivity is a mean over directions, and the single index and the reflectance follow from the mean electronic permittivity. The principal indices are listed lowest first, and the birefringence is their spread.", "Tensors have x along a and y in the plane of a and b, and a Born tensor is that of the atom at its site's listed position, with a row for each direction of the field. An element's sites are numbered in the structure's order.", "The listed frequencies are harmonic, at Γ and transverse, with each degenerate set given once. Stability away from Γ wasn't calculated.", "The static permittivity is for a cell that keeps its shape, so it leaves out any part from a piezoelectric strain.", "The values leave out spin–orbit coupling.", "The remaining notes are on the crystal's structure and ground state.", "In a wide-gap oxide of Ti, V, Nb, Ta, Mo or W, the gap in r²SCAN is typically 0 to 15% below the measured edge of absorption, by our tests."], "values": {"static_permittivity": 9.62, "electronic_permittivity": 3.01, "ionic_permittivity": 6.61, "refractive_index": 1.73, "principal_refractive_indices": [1.705, 1.705, 1.79], "birefringence": 0.085, "reflectance_below_the_gap": 0.072, "electronic_polarisability_Å3_per_formula_unit": 20.7, "static_permittivity_tensor": [[8.73, 0, 0], [0, 8.73, 0], [0, 0, 11.4]], "electronic_permittivity_tensor": [[2.91, 0, 0], [0, 2.91, 0], [0, 0, 3.21]], "born_charges_e": [{"site": "K", "mean": 1.25, "tensor": [[1.35, 0, 0], [0, 1.35, 0], [0, 0, 1.05]]}, {"site": "Ge", "mean": 3.6, "tensor": [[2.81, -0.28, 0], [0.4, 4.31, 0], [0, 0, 3.68]]}, {"site": "Ta", "mean": 6.46, "tensor": [[5.73, 0, 0], [0, 5.73, 0], [0, 0, 7.91]]}, {"site": "O1", "mean": -1.79, "tensor": [[-1.44, 0.78, 0], [0.46, -2.85, 0], [0, 0, -1.09]]}, {"site": "O2", "mean": -2.19, "tensor": [[-1.8, -0.74, 0.95], [-0.7, -1.98, 0.82], [1.06, 1.13, -2.79]]}], "infrared_active_frequencies_cm-1": [62, 95, 114, 121, 153, 201, 215, 217, 266, 285, 313, 391, 415, 453, 547, 551, 731, 782, 802, 919, 920], "permittivity_that_each_adds": [0.41, 1.09, 0.15, 0.01, 0.1, 0.37, 1.72, 0.08, 0.32, 0.05, 0.86, 0.04, 0.16, 0.0, 0.01, 0.2, 0.55, 0.49, 0.01, 0.0, 0.01], "other_optical_frequencies_cm-1": [68, 73, 80, 104, 116, 127, 134, 156, 162, 176, 194, 230, 252, 255, 266, 324, 331, 385, 391, 426, 433, 433, 465, 493, 514, 514, 774, 801, 835, 837, 894, 971, 987], "highest_polar_longitudinal_frequency_cm-1": 934}, "measured": ["Measured: highest zone-centre phonon 976 cm⁻¹ (powder, Raman)."], "structure": {"cell": {"a": 6.99, "c": 10.215}, "sites": [["K", "2a", 0, 0, 0], ["Ge", "6k", 0.4485, 0.0429, 0.25], ["Ta", "2c", "1/3", "2/3", 0], ["O", "6k", 0.4013, 0.2676, 0.25], ["O", "12l", 0.1066, 0.429, 0.1099]], "relaxed_in": "r²SCAN", "starting_structure": "a measured one from the Crystallography Open Database"}, "ground_state": {"method": "r²SCAN", "program": "dft", "energy_above_hull_meV_per_atom": 12, "magnetic_order": "none"}, "notes_on_the_results": {"notes": ["Of the 6.61 that the ions add to the mean permittivity, 1.72 comes from the vibration at 215 cm⁻¹ (kinetic energy 61% O and 39% Ta), 1.09 from that at 95 cm⁻¹ (92% K) and 0.86 from that at 313 cm⁻¹ (78% O and 15% Ta). The lowest vibration that adds 0.1 or more is at 62 cm⁻¹ (90% K), and adds 0.41. The polar vibrations' mean frequency, weighted by what each adds and taken over inverse squares, is 147 cm⁻¹.", "The lowest optical vibration's kinetic energy is 90% K, and the highest one's 90% O and 10% Ge."]}, "run_times": {"this_property": ["r²SCAN DFPT Γ-point phonons, permittivity and Born charges with their ground state (28 atoms, 48 k-points, further k-points of its own for the field's response): 1.8 min on 16 vCPUs (AMD EPYC)."]}}